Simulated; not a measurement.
{"property": "formation energy and charge levels of a defect in a 2D semiconductor or insulator", "host": "monolayer MoSSe (Janus 2H)", "formula": "MoSSe", "defect": "W on a site of Mo", "symbol": "W_Mo", "series": ["Atoms on a site of Mo, in monolayer MoSSe, with what is put in changing", "Monolayers with W on the site of a cation, with the host changing"], "method": "Plane-wave PAW DFT in our DFT code, on a free-standing monolayer that repeats only in its plane, with no symmetry and no vibrations. r²SCAN+rVV10 made 53 rough relaxations in a cell of 48 sites at one k-point, from different sites, remade bonds, random moves and net spins, and from the lowest neutral shapes among 120 relaxations in the learned potential PET-MAD and in another. r²SCAN+rVV10 relaxed the lowest few at each charge in the main cell of 108 sites at Γ, and HSE06, which has no dispersion here, relaxed the lowest few of those, and each charge's shape at the next. r²SCAN+rVV10 also tried HSE06's lowest. rev-vdW-DF2 relaxed only r²SCAN+rVV10's lowest, or failing that HSE06's. Each of these three functionals has its own lattice, which is held. Forces were brought under 0.025 eV/Å. The charges from −2 to +2 were tried. The screened hybrid is a single point on HSE06's structure. It is r²SCAN with a share of exact exchange that follows the sheet's calculated screening, from 6% at short range to 100% at long range. Spin–orbit coupling is only in the values that name it, which are single points with any moment along the normal. Each listed charge's lowest state in the main cell was tested by our DFT code's search for lower electronic states. A charged cell is corrected to a lone defect by our own form of the dielectric-slab correction (after Komsa and others, Phys. Rev. X 4, 031044), with r²SCAN+rVV10's static polarisabilities and the far atoms' potentials.", "lab_check_and_known_error": "This kind missed its lab check for levels, sites and ionisation energies, and passed it for the type of doping. The levels were measured by tunnelling in Mo and W dichalcogenides on substrates, while these sheets are free, and are themselves uncertain by 0.1 to 0.35 eV. With spin–orbit shifts added, HSE06's one-electron levels missed 21 measured depths by 0.30 eV on average (14% of the gap, against a mark of 10%), mostly by being shallower, and ordered 87% of clearly different pairs rightly. Its charge transition levels missed 12 by 0.29 eV (15%), the screened hybrid's by 0.27 (14%), and both ordered only 55% rightly. HSE06 had the measured type of doping in 24 of 26 cases, and the site, shape or spin in 10 of 14, some of them measured on thicker crystals, and two hosts' ionisation energies missed by 3% on average. Before doubtful measurements were set aside those were 25 of 29, 10 of 15 and, for three hosts, 6%. No formation energy was checked against a measurement. In r²SCAN+rVV10, and mostly in Mo and W dichalcogenides, a cell about twice as large moved formation energies and levels by 0.02 eV on average (under 1% of the mean energy or gap), though a shallow carrier's can move by 0.2. In that functional VASP repeated 49 formation energies to 0.02 eV on average (0.7% of their mean size), and 99 levels to under 0.01 eV (0.3% of the gap). In 59 cases from across this kind, a search with three times the starts found an HSE06 state that was over 0.1 eV lower (4% of a typical gap) at 10 of 195 charges, by up to 0.85 eV, though at none in a Mo or W dichalcogenide.", "definitions": "A defect counts as named while its guests stay near their sites and no other atom leaves its own by most of a bond. Other defects of the same atoms, such as swaps, weren't searched in full. Charge transition levels are thermodynamic, between the lowest shapes and spins found at each charge, and include the weakly screened energy of charging a sheet in vacuum. Of the band gaps, only the screened hybrid's and G₀W₀'s have that energy too, so a level just beyond another method's edge (a negative depth) can be inside a free sheet's gap. The screened hybrid's depths can be a few tenths of an eV too large, as its gap is mostly wider than G₀W₀'s and lacks spin–orbit coupling. A substrate or a dielectric would narrow the gap, and make donors and acceptors shallower. A carrier spreads over the cell if its mean weight on the outer half of the atoms is over 60% of that on all. A charge that is only such a carrier isn't counted, and a method that doesn't hold a charge has no value for its levels. A defect that is positive at mid-gap acts as a donor, and one that is negative as an acceptor, while a neutral one may still be a deep trap. There two charges are given where a level lies within 0.1 eV, and a neutral defect's spread carrier counts as given up. The screening length is 2π times the in-plane polarisability. One-electron levels are Kohn–Sham eigenvalues above that method's valence band, aligned by the far atoms with no charge correction. They're among the ten bands on either side of the last filled one, less those that spread over the cell. Without spin or spin–orbit coupling each holds two electrons. HSE06's solid reservoirs have r²SCAN+rVV10's cells, which are scaled to its own minimum unless they hold layers, chains or molecules. In a limit that is rich in one of the host's elements, the monolayer sets the other's, and no further compound is considered. A method in which the monolayer is unstable against its elements has no such limits. Heights count from the bent sheet, and nearest atoms are in Å from the defect's middle, with z along the normal. Moments are Hirshfeld's. A small v is a vacancy.", "notes": ["At the charge +2, r²SCAN+rVV10 didn't hold a further hole at the defect.", "At the charge +1, r²SCAN+rVV10 didn't hold a further hole at the defect.", "At the charge -1, r²SCAN+rVV10 didn't hold a further electron at the defect.", "At the charge -2, r²SCAN+rVV10 didn't hold a further electron at the defect."], "host_values": {"vacuum": "Energies count from the mean of the two faces' vacuum levels. In HSE06 that of the S face, at positive z, lies 0.78 eV above the Se face's.", "lattice_constants_Å": {"HSE06": [3.215], "r²SCAN+rVV10": [3.237], "rev-vdW-DF2": [3.236]}, "bonds_in_HSE06_Å": {"Mo–S": [2.4], "Mo–Se": [2.5]}, "band_gap_eV": {"HSE06": 2.1, "screened hybrid": 2.59, "r²SCAN+rVV10": 1.67, "rev-vdW-DF2": 1.61, "r²SCAN+rVV10 with spin–orbit coupling": 1.6, "G₀W₀ from r²SCAN, on HSE06's structure": 2.33}, "valence_band_from_the_vacuum_eV": {"HSE06": -6.07, "screened hybrid": -6.33, "r²SCAN+rVV10": -5.88, "rev-vdW-DF2": -5.86, "r²SCAN+rVV10 with spin–orbit coupling": -5.82}, "static_screening_length_in_r²SCAN+rVV10_Å": 46.3, "formation_energy_eV_per_formula_unit": {"HSE06": -2.58, "r²SCAN+rVV10": -2.38, "rev-vdW-DF2": -2.23}}, "formation_energy_when_neutral_eV": {"from bcc W and bcc Mo": {"HSE06": 0.25, "r²SCAN+rVV10": 0.31, "rev-vdW-DF2": 0.26}}, "charge_with_the_Fermi_level_at_mid_gap": {"HSE06": "0", "screened hybrid": "0", "r²SCAN+rVV10": "0", "rev-vdW-DF2": "0"}, "charges_stable_within_the_gap": {"HSE06": [0], "screened hybrid": [0]}, "charge_transition_levels": [], "agreement_of_the_methods": "HSE06, r²SCAN+rVV10 and rev-vdW-DF2 agree on the sign of the formation energy from the elements, and span 0.06 eV, or 19% of the largest. HSE06, screened hybrid, r²SCAN+rVV10 and rev-vdW-DF2 agree on its charge at mid-gap.", "states": [{"charge": 0, "method": "HSE06", "net_spin_μB": 0, "structure": "One W lies on a site of Mo, with 3 S at 2.39 Å, 3 Se at 2.51 Å and 6 Mo at 3.22 Å.", "Bader_charges_e": ["W +1.36"], "one_electron_levels_in_the_gap_eV": {"HSE06": [], "r²SCAN+rVV10 with spin–orbit coupling": []}, "nearest_atoms": ["W 0.00 0.00 0.09", "S 0.00 1.86 1.60", "S 1.61 -0.93 1.60", "S -1.61 -0.93 1.60", "Se 1.61 -0.93 -1.60", "Se -1.61 -0.93 -1.60", "Se 0.00 1.86 -1.60", "Mo 1.61 2.78 0.08", "Mo -3.22 0.00 0.08", "Mo -1.60 -2.79 0.08", "Mo -1.61 2.79 0.08", "Mo 1.61 -2.79 0.08", "Mo 3.22 0.00 0.08"]}], "run_times": ["r²SCAN+rVV10 single point in our DFT code (48 atoms): 18 s on 4 vCPUs (AMD EPYC).", "r²SCAN+rVV10 rough relaxations of the search, up to eight in turn, in our DFT code, 13 runs (48 atoms): 44 to 1,471 s each on 4 vCPUs (AMD EPYC, Intel Xeon).", "relaxations with a learned potential, and not DFT (48 atoms): 9 s on one shared H100.", "relaxations with the learned potential PET-MAD, and not DFT (48 atoms): 97 s on 16 vCPUs (AMD EPYC).", "r²SCAN+rVV10 single point in our DFT code, 3 runs (108 atoms): 32 to 47 s each on 16 vCPUs (AMD EPYC).", "r²SCAN+rVV10 relaxation in our DFT code, 5 runs (108 atoms): 48 to 178 s each on 16 vCPUs (AMD EPYC, Intel Xeon).", "HSE06 single point in our DFT code (108 atoms): 18 s on one H200.", "HSE06 relaxation in our DFT code (108 atoms): 17 s on one H200.", "HSE06 search for a lower electronic state in our DFT code (108 atoms): 54 s on one H200.", "r²SCAN+rVV10 search for a lower electronic state in our DFT code (108 atoms): 231 s on 16 vCPUs (AMD EPYC).", "screened hybrid single point in our DFT code (108 atoms): 24 s on one H200.", "screened hybrid single point with a search for a lower electronic state in our DFT code (108 atoms): 34 s on one H200.", "rev-vdW-DF2 single point in our DFT code (108 atoms): 30 s on 16 vCPUs (AMD EPYC).", "rev-vdW-DF2 relaxation with a search for a lower electronic state in our DFT code (108 atoms): 47 s on 16 vCPUs (AMD EPYC).", "r²SCAN+rVV10 spin–orbit single point in our DFT code (108 atoms): 14 s on one H200.", "r²SCAN+rVV10 spin–orbit single point with a search for a lower electronic state in our DFT code (108 atoms): 27 s on one H200."]}